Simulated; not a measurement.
{"series": "on α-cristobalite SiO₂(101) with 4.9 single silanols per nm²: first HfL₄ binds at O–H and loses L as HL; and in this step one grafted L takes a hydrogen from another and leaves as HL", "what_changes": "the ligand L", "about": "These values are gathered from the members' own records, and the series may have further members that aren't given here. A pair of members is compared in the methods that have both. The methods disagree on it if two put it in opposite orders, each by more than any stated margin, and it's otherwise too close to tell if one is within that margin. Signs are counted likewise. A percentage is null where the mean size is within the margin. Agreement between methods doesn't show that they're right.", "quantities": [{"quantity": "the barrier from the lowest earlier minimum on the surface to the saddle, in eV", "methods_and_checks": ["Plane-wave PAW DFT on slabs in the DFT code, with no zero-point terms. A learned potential proposed the structures, r²SCAN+rVV10 converged them, and any other method is a single point on those. This sort of step hasn't been checked against measurements. Where 17 of our saddles' energies from the gas were set against experiments, mostly for small molecules on silicon and metals, r²SCAN+rVV10 was off by 0.38 eV on average (70% of their mean size), and too low in 16. On the same structures the error was 0.30 eV (55%) in rev-vdW-DF2, 0.28 eV (51%) in RPBE. RPBE has no dispersion term, so can put a state that dispersion binds, as it does a large adsorbed molecule, far too high. The methods' agreement is therefore also counted without it."], "members": [{"member": "NEtMe", "note": "Its own record lists a doubt.", "r²SCAN+rVV10": 1.42, "HSE06-D3(BJ)": 1.45, "rev-vdW-DF2": 1.38, "RPBE": 1.52, "ωB97M-V": 1.61}, {"member": "NEt₂", "note": "Its own record lists a doubt.", "r²SCAN+rVV10": 1.52, "HSE06-D3(BJ)": 1.51, "rev-vdW-DF2": 1.47, "RPBE": 1.51, "ωB97M-V": 1.7}], "agreement": {"margin": 0.03, "all methods but RPBE": {"on_each_member's_sign": {"agree": 2, "disagree": 0}, "on_each_pair's_order": {"agree": 1, "disagree": 0}}, "all methods": {"on_each_member's_sign": {"agree": 2, "disagree": 0}, "on_each_pair's_order": {"agree": 0, "disagree": 0, "too_close_to_tell": 1}}, "HSE06-D3(BJ) against r²SCAN+rVV10": {"on_each_member's_sign": {"agree": 2, "disagree": 0}, "on_each_pair's_order": {"agree": 1, "disagree": 0}, "mean_difference": 0.01, "mean_absolute_difference_as_percent_of_the_mean_size": 1.4, "mean_absolute_difference_in_changes_between_members_as_percent_of_their_mean_size": 40.0}, "rev-vdW-DF2 against r²SCAN+rVV10": {"on_each_member's_sign": {"agree": 2, "disagree": 0}, "on_each_pair's_order": {"agree": 1, "disagree": 0}, "mean_difference": -0.045, "mean_absolute_difference_as_percent_of_the_mean_size": 3.1, "mean_absolute_difference_in_changes_between_members_as_percent_of_their_mean_size": 10.0}, "ωB97M-V against r²SCAN+rVV10": {"on_each_member's_sign": {"agree": 2, "disagree": 0}, "on_each_pair's_order": {"agree": 1, "disagree": 0}, "mean_difference": 0.185, "mean_absolute_difference_as_percent_of_the_mean_size": 12.6, "mean_absolute_difference_in_changes_between_members_as_percent_of_their_mean_size": 10.0}, "RPBE against r²SCAN+rVV10": {"on_each_member's_sign": {"agree": 2, "disagree": 0}, "on_each_pair's_order": {"agree": 0, "disagree": 0, "too_close_to_tell": 1}, "mean_difference": 0.045, "mean_absolute_difference_as_percent_of_the_mean_size": 3.7, "mean_absolute_difference_in_changes_between_members_as_percent_of_their_mean_size": 110.0}}}, {"quantity": "the reaction energy, in eV", "methods_and_checks": ["Plane-wave PAW DFT on slabs in the DFT code, with no zero-point terms. A learned potential proposed the structures, r²SCAN+rVV10 converged them, and any other method is a single point on those. This sort of step hasn't been checked against measurements. Where 17 of our saddles' energies from the gas were set against experiments, mostly for small molecules on silicon and metals, r²SCAN+rVV10 was off by 0.38 eV on average (70% of their mean size), and too low in 16. On the same structures the error was 0.30 eV (55%) in rev-vdW-DF2, 0.28 eV (51%) in RPBE. RPBE has no dispersion term, so can put a state that dispersion binds, as it does a large adsorbed molecule, far too high. The methods' agreement is therefore also counted without it."], "members": [{"member": "NEtMe", "note": "Its own record lists a doubt.", "r²SCAN+rVV10": 2.39, "HSE06-D3(BJ)": 2.28, "rev-vdW-DF2": 2.24, "RPBE": 1.17, "ωB97M-V": 2.44}, {"member": "NEt₂", "note": "Its own record lists a doubt.", "r²SCAN+rVV10": 2.4, "HSE06-D3(BJ)": 2.25, "rev-vdW-DF2": 2.22, "RPBE": 0.91, "ωB97M-V": 2.47}], "agreement": {"margin": 0.03, "all methods but RPBE": {"on_each_member's_sign": {"agree": 2, "disagree": 0}, "on_each_pair's_order": {"agree": 0, "disagree": 0, "too_close_to_tell": 1}}, "all methods": {"on_each_member's_sign": {"agree": 2, "disagree": 0}, "on_each_pair's_order": {"agree": 0, "disagree": 0, "too_close_to_tell": 1}}, "HSE06-D3(BJ) against r²SCAN+rVV10": {"on_each_member's_sign": {"agree": 2, "disagree": 0}, "on_each_pair's_order": {"agree": 0, "disagree": 0, "too_close_to_tell": 1}, "mean_difference": -0.13, "mean_absolute_difference_as_percent_of_the_mean_size": 5.4, "mean_absolute_difference_in_changes_between_members_as_percent_of_their_mean_size": null}, "rev-vdW-DF2 against r²SCAN+rVV10": {"on_each_member's_sign": {"agree": 2, "disagree": 0}, "on_each_pair's_order": {"agree": 0, "disagree": 0, "too_close_to_tell": 1}, "mean_difference": -0.165, "mean_absolute_difference_as_percent_of_the_mean_size": 6.9, "mean_absolute_difference_in_changes_between_members_as_percent_of_their_mean_size": null}, "ωB97M-V against r²SCAN+rVV10": {"on_each_member's_sign": {"agree": 2, "disagree": 0}, "on_each_pair's_order": {"agree": 0, "disagree": 0, "too_close_to_tell": 1}, "mean_difference": 0.06, "mean_absolute_difference_as_percent_of_the_mean_size": 2.5, "mean_absolute_difference_in_changes_between_members_as_percent_of_their_mean_size": null}, "RPBE against r²SCAN+rVV10": {"on_each_member's_sign": {"agree": 2, "disagree": 0}, "on_each_pair's_order": {"agree": 0, "disagree": 0, "too_close_to_tell": 1}, "mean_difference": -1.35, "mean_absolute_difference_as_percent_of_the_mean_size": 56.6, "mean_absolute_difference_in_changes_between_members_as_percent_of_their_mean_size": null}}}]}